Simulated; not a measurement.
{"formula": "CaN2F2", "space_group": "C2/m", "property": "spin–orbit splittings at the band edges", "method": {"name": "r²SCAN with spin–orbit coupling", "program": "dft", "known_error": "In our tests on 11 semiconductors with no atom heavier than tellurium, r²SCAN's split-off energies were typically 5% under the measured ones (in Carrier and Wei, arXiv:cond-mat/0403409), while its gaps are usually too narrow, and its spin splittings have had only one test against measurement (Sakano et al., arXiv:1205.3005)."}, "notes": ["The bands, and so the gap, were made self-consistent with spin–orbit coupling, with no atom moved.", "The crystal has an inversion, which with time reversal keeps every level twofold, so no band's spins are split.", "Coordinates of k are in the reciprocal axes of the conventional cell.", "The remaining notes are on the crystal's structure and ground state.", "The gap in r²SCAN+rVV10 is typically 20 to 30% too narrow, by our tests."], "values": {"r²SCAN_gap_without_the_coupling_eV": 6.66, "r²SCAN_gap_with_the_coupling_eV": 6.66, "valence_top_at": "near k = (0.44, 0.11, 0.25)", "conduction_bottom_at": "zone-boundary point k = (0.5, 0.5, −0.5)", "valence_spin_splitting_meV": 0, "valence_spin_splitting_coefficient_α_eV_Å": 0, "conduction_spin_splitting_meV": 0, "conduction_spin_splitting_coefficient_α_eV_Å": 0}, "structure": {"cell": {"a": 6.192, "b": 3.591, "c": 7.591, "beta": 99.43}, "sites": [["Ca", "2a", 0, 0, 0], ["N", "4i", 0.4417, 0, 0.4375], ["F", "4i", 0.3088, 0, 0.8754]], "relaxed_in": "r²SCAN+rVV10", "starting_structure": "a calculated one from the Alexandria database"}, "ground_state": {"method": "r²SCAN+rVV10", "program": "dft", "energy_above_hull_meV_per_atom": 123, "magnetic_order": "none"}, "notes_on_the_results": {"notes": ["Without the coupling, neither edge is a threefold level that lies clear of the other bands, so no split-off energy is given."]}, "run_times": {"this_property": ["r²SCAN single point, 2 runs (5 atoms): 5 s (128 k-points) and 9 s (484 k-points) on 4 vCPUs (AMD EPYC).", "r²SCAN single point with band energies, 2 runs (5 atoms, 128 k-points): 6 s (bands at 221 k-points) and 8 s (bands at 38 k-points) on 4 vCPUs (AMD EPYC).", "r²SCAN+SOC single point with band energies (5 atoms, 128 k-points, with a search for the band edges over many further k-points): 4 s on 16 vCPUs (AMD EPYC).", "Together these used 2.9 vCPU-minutes."]}}